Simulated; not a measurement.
{"material": "A free film of monoclinic (P2₁/c) ZrO2 with (-101) faces, 8 layers of cations thick, at -3% biaxial strain, bare", "series": ["A free film of monoclinic (P2₁/c) ZrO2 with (-101) faces, 8 layers of cations thick, bare. What changes is the strain.", "A free film of a compound in the phase monoclinic (P2₁/c) with (-101) faces, 8 layers of cations thick, at -3% biaxial strain, bare. What changes is the compound.", "A free film of ZrO2 with faces that come from the fluorite cube's {110}, 8 layers of cations thick, at -3% biaxial strain, bare. What changes is the phase and its face."], "method": "Plane-wave PAW DFT in VASP 6.6.1, with static nuclei and a 600 eV cutoff, on a neutral periodic film of Zr16O32 with 14 Å of vacuum and a dipole correction. It was cut from the crystal's r²SCAN+rVV10 structure (indexed on a cell of 5.130, 5.234 and 5.291 Å at 90.0°, 99.1° and 90.0°), with a face of 5.077 × 6.557 Å at 90.0°. Energies are on a 2×1 k-mesh that is shifted off Γ. Levels are on a 2×2 one with Γ, which can miss a band's edge, and so are HSE06's energies, as differences from r²SCAN+rVV10's. One-shot HSE06 is HSE06's energy and levels on r²SCAN+rVV10's orbitals, without self-consistency. There is no vibrational energy, substrate or electrode. The learned potential PET-MAD, with an electrostatic term of ours, relaxed 222 arrangements of a face on 1 cut between the layers of cations, with the inside held, and then 10 whole films. It also relaxed 7 starts made from the forms that like films take at another thickness or strain, in a smaller cell or in a like compound. With steps from PET-MAD, r²SCAN+rVV10 relaxed 1 structure. No larger cell was searched, and no other phase unless this film or a like one fell into it. Every atom was free, with no symmetry. The other functionals' values are single points on that structure and on its crystal's. By our own marks, a film keeps its phase if at most a twentieth of its middle layers' bonds break, as few are new, and as vectors they lie within 0.42 Å of the crystal's on average. A bond that moves by over 1.2 Å counts as broken.", "known_errors": ["r²SCAN+rVV10's bare surface energies, as means over Wulff shapes, against 17 measured on oxides, nearly all by calorimetry on powders: 28% off on average (our mark is 25%), and 7 are too large in size; the changes between them are 79% off (mark 50%), and 37 of 49 go the right way. This missed our marks. The measurements disagree too: monoclinic ZrO2 has 3.45 J/m² by its heat of solution (Radha et al., 2009), and 1.93 by that of adsorbing water (Drazin and Castro, 2015).", "r²SCAN+rVV10's shifts of the outer atoms, against 18 from diffraction on TiO2, Al2O3, MgO and ZnO: 64% off on average (our mark is 40%), and 12 are too large in size; 16 of 18 have the right sign. This missed our marks.", "The crystals' ionisation energies in HSE06, one-shot or self-consistent, against 9 from photoemission on oxides and GaN: 7% off on average (our mark is 10%), and 3 are too large in size; the changes between them are 71% off (mark 50%), and 24 of 27 go the right way. This missed our marks.", "A search with twice the effort, from another seed, found a lower form, by over 0.02 J/m², in 0 of 40 bare films that keep their phase. The largest gain was 0.00 J/m², or 0% of their mean surface energy.", "The records give the forms so found, but a film with no such start may have missed as much.", "In PBEsol, Quantum ESPRESSO's energies for each area differ from VASP's by 1.1% on average, in 82 of our bare films.", "On average over the 319 of our bare ZrO2 films that had both, one-shot HSE06 differs from self-consistent HSE06 by 0.2% in the energy for each area, +0.05 eV (+0.6%) in the ionisation energy and +0.12 eV (+2.4%) in the gap."], "thickness_at_the_crystal's_density_nm": 1.66, "r²SCAN+rVV10_phase": "Of the 78 bonds that its middle has as cut, it has broken 0, and it has made 0 new. As vectors they lie 0.07 Å from the crystal's. The coordination there is 6.8. So it keeps its phase.", "energies": {"about": "The film's energy over that of its crystal under the same strain, for the area of its two faces, so it's their mean.", "surface_energy_J_per_m2": {"r²SCAN+rVV10": 1.63, "r²SCAN": 1.4, "PBEsol": 1.331, "LDA": 1.58, "one-shot HSE06": 1.292, "HSE06": 1.291, "spread_as_percent_of_the_main_value": 21}, "the_compound's_usual_phase": "monoclinic (P2₁/c)", "the_film's_energy_over_that_phase's_crystal_meV_per_cation": {"r²SCAN+rVV10": 486.9, "r²SCAN": 430.6, "PBEsol": 390.2, "LDA": 431.0, "one-shot HSE06": 386.1, "HSE06": 385.4}, "its_own_crystal's_part_of_that_meV_per_cation": {"r²SCAN+rVV10": 63.6, "r²SCAN": 67.0, "PBEsol": 44.6, "LDA": 20.7, "one-shot HSE06": 50.6, "HSE06": 50.1}}, "r²SCAN+rVV10_stress": {"about": "The film's stress beyond its crystal's, as the mean of its two faces. It's positive where a face would shrink, and x is along the cell's first axis.", "surface_stress_N_per_m": {"xx": 0.93, "yy": 5.66, "xy": -0.01}, "the_crystal's_own_GPa": {"xx": -7.37, "yy": -10.8, "xy": 0.05}}, "levels_eV": {"the_top's_vacuum_over_the_bottom's": {"r²SCAN+rVV10": 0.0, "r²SCAN": 0.0, "PBEsol": 0.0, "LDA": 0.0, "HSE06": 0.0}, "about_the_edges": "Against the vacuum beside each face. The film's own edges are its last filled and first empty levels, wherever in the film they lie. The crystal's edges are those of the bulk, placed by the mean potential at the middle layers' cations, so they leave out surface states and confinement.", "the_film's_own_edges": {"r²SCAN+rVV10": {"top": {"ionisation_energy": 6.57, "electron_affinity": 2.48}, "bottom": {"ionisation_energy": 6.56, "electron_affinity": 2.48}, "gap": 4.09}, "one-shot HSE06": {"top": {"ionisation_energy": 7.33, "electron_affinity": 2.02}, "bottom": {"ionisation_energy": 7.33, "electron_affinity": 2.02}, "gap": 5.31}, "HSE06": {"top": {"ionisation_energy": 7.3, "electron_affinity": 2.08}, "bottom": {"ionisation_energy": 7.29, "electron_affinity": 2.08}, "gap": 5.22}}, "the_crystal's_edges": {"r²SCAN+rVV10": {"top": {"ionisation_energy": 6.82, "electron_affinity": 2.59}, "bottom": {"ionisation_energy": 6.82, "electron_affinity": 2.59}, "gap": 4.23}, "one-shot HSE06": {"top": {"ionisation_energy": 7.55, "electron_affinity": 2.13}, "bottom": {"ionisation_energy": 7.55, "electron_affinity": 2.13}, "gap": 5.41}, "HSE06": {"top": {"ionisation_energy": 7.51, "electron_affinity": 2.18}, "bottom": {"ionisation_energy": 7.51, "electron_affinity": 2.18}, "gap": 5.33}}}, "r²SCAN+rVV10_structure": {"about": "Coordinations are Hoppe's effective ones, with their weighted bond lengths. An anion's charge is Bader's, with its hydrogens'. A face's anions are those down to 1.2 Å under its outer layer of cations.", "space_group_within_0.05_A": "P2_1", "its_cut_leaves_two_like_faces": true, "the_crystal": {"coordination": 6.8, "bond_A": 2.127, "bader_charge_e": 2.67, "anions": ["4 O on 3 cations at 2.07 Å, -1.30 e", "4 O on 4 cations at 2.19 Å, -1.36 e"]}, "layers_of_cations_from_the_top": {"coordination": [5.3, 6.9, 6.7, 6.8, 6.8, 6.7, 6.9, 5.3], "bond_A": [2.083, 2.132, 2.132, 2.129, 2.129, 2.132, 2.132, 2.083], "bader_charge_e": [2.61, 2.67, 2.67, 2.67, 2.67, 2.67, 2.67, 2.61]}, "spacings_between_them_A": [1.918, 2.092, 2.092, 2.056, 2.092, 2.092, 1.919], "their_changes_from_the_crystal's_percent": [-7.4, 1.0, 1.0, -0.7, 1.0, 1.0, -7.3], "each_face's_anions_and_any_foreign_ones_inside": {"top": ["1 O on 2 cations at 2.02 Å, -1.25 e", "3 O on 3 cations at 2.11 Å, -1.32 e"], "bottom": ["1 O on 2 cations at 2.02 Å, -1.25 e", "3 O on 3 cations at 2.11 Å, -1.32 e"]}, "cell_A": [[5.077, 0.0, 0.0], [0.0, 6.557, 0.0], [0.0, 0.0, 30.4]], "fractional_positions": {"O": "0.8894 0.8436 0.7701; 0.7663 0.3899 0.7410; 0.2542 0.3566 0.7355; 0.2493 0.9037 0.7162; 0.7266 0.0738 0.6919; 0.7548 0.6589 0.6767; 0.2547 0.5950 0.6649; 0.2907 0.1663 0.6483; 0.7953 0.3414 0.6277; 0.7526 0.9129 0.6059; 0.2493 0.8530 0.5978; 0.2020 0.4272 0.5776; 0.7015 0.5960 0.5587; 0.7496 0.1742 0.5384; 0.2508 0.1100 0.5303; 0.2980 0.6860 0.5093; 0.7979 0.8554 0.4907; 0.7507 0.4316 0.4699; 0.2497 0.3672 0.4617; 0.2015 0.9455 0.4414; 0.7019 0.1143 0.4225; 0.7492 0.6884 0.4023; 0.2527 0.6287 0.3942; 0.2951 0.2001 0.3724; 0.7906 0.3749 0.3518; 0.7543 0.9464 0.3352; 0.2546 0.8822 0.3233; 0.2258 0.4673 0.3080; 0.7483 0.6373 0.2840; 0.7539 0.1846 0.2645; 0.2661 0.1511 0.2591; 0.3893 0.6974 0.2299", "Zr": "0.9785 0.1076 0.7405; 0.0274 0.6259 0.7287; 0.5385 0.3665 0.6838; 0.4593 0.8817 0.6592; 0.9574 0.6199 0.6114; 0.0422 0.1450 0.5940; 0.5438 0.8822 0.5432; 0.4576 0.4005 0.5246; 0.9576 0.1409 0.4755; 0.0438 0.6594 0.4569; 0.5423 0.3967 0.4061; 0.4573 0.9219 0.3887; 0.9592 0.6597 0.3409; 0.0381 0.1746 0.3162; 0.5269 0.9150 0.2713; 0.4783 0.4335 0.2595"}}, "run_times": ["a crystal's r²SCAN+rVV10 relaxation in VASP, with steps from PET-MAD (12 atoms): 274 s on 16 vCPUs (AMD EPYC).", "a crystal's r²SCAN+rVV10 relaxation in VASP, with steps from PET-MAD (12 atoms): 1,881 s on 8 vCPUs (AMD EPYC).", "a search of the faces with the learned potential PET-MAD, 2 runs (48 atoms): 101 to 144 s each on 16 vCPUs (Intel Xeon).", "a film's r²SCAN+rVV10 relaxation in VASP, with steps from PET-MAD (48 atoms): 565 s on 16 vCPUs (Intel Xeon).", "relaxations with the learned potential PET-MAD (48 atoms): 34 s on 8 vCPUs (AMD EPYC).", "a film's single points in VASP, in r²SCAN+rVV10, r²SCAN, PBEsol and the LDA, with Bader's charges by critic2 (48 atoms): 741 s on 16 vCPUs (Intel Xeon).", "a film's one-shot HSE06 single point in VASP, after one in r²SCAN+rVV10 (48 atoms): 946 s on 16 vCPUs (AMD EPYC).", "a film's HSE06 single point in VASP, after one in r²SCAN+rVV10 (48 atoms): 4,568 s on 32 vCPUs (Intel Xeon).", "a crystal's single points in VASP, in r²SCAN+rVV10, r²SCAN, PBEsol and the LDA, with Bader's charges by critic2, 2 runs (12 atoms): 153 to 223 s each on 8 vCPUs (AMD EPYC).", "a crystal's one-shot HSE06 single point in VASP, after one in r²SCAN+rVV10, 3 runs (12 atoms): 94 to 197 s each on 8 vCPUs (AMD EPYC, Intel Xeon).", "a crystal's HSE06 single point in VASP, after one in r²SCAN+rVV10, 2 runs (12 atoms): 819 to 1,122 s each on 16 vCPUs (AMD EPYC).", "a crystal's single points in VASP, in r²SCAN+rVV10, r²SCAN, PBEsol and the LDA, with Bader's charges by critic2 (12 atoms): 179 s on 16 vCPUs (AMD EPYC).", "a crystal's HSE06 single point in VASP, after one in r²SCAN+rVV10 (12 atoms): 1,148 s on 32 vCPUs (AMD EPYC)."]}